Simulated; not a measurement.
{"material": "amorphous Sb₂₇As₁₈Se₅₅", "nominal_atomic_percent": {"As": 18.0, "Sb": 27.0, "Se": 55.0}, "how_its_cells_were_made": "A learned potential (a NEP) cooled 6 melts of about 100 atoms (starting temperature 1200 K) at 0.7 K/ps, under 0.3 GPa, and another, PET-MAD, annealed them. VASP, in r²SCAN+rVV10 without spin, then relaxed each glass's atoms and volume at 0 K. The melts were cooled under a load, which was chosen to bring six trial glasses near their measured densities. So fast a quench leaves more disorder than a real glass has, and the composition may really crystallise or unmix.", "cell": "Number 6 of 6. One cell's values scatter about the glass's.", "atoms_in_the_cell": {"As": 18, "Sb": 28, "Se": 56}, "structure": {"method": "A learned potential's quench, last relaxed in r²SCAN+rVV10 by our DFT code.", "cubic_cell_side_angstrom": 14.387, "positions_angstrom": {"As": [[2.56, 4.7, 4.11], [13.39, 10.26, 8.07], [6.83, 12.53, 4.57], [3.15, 13.25, 10.14], [9.88, 1.73, 7.57], [3.79, 8.9, 9.48], [9.13, 0.6, 10.27], [13.45, 3.71, 14.11], [11.18, 13.34, 1.99], [1.5, 11.54, 9.56], [13.84, 5.92, 12.89], [7.14, 11.15, 6.68], [2.75, 10.4, 7.76], [6.18, 8.39, 0.45], [2.19, 13.12, 14.21], [5.61, 10.44, 10.37], [9.34, 0.85, 13.92], [8.79, 12.45, 9.78]], "Sb": [[10.02, 5.65, 5.26], [9.37, 3.66, 11.1], [9.39, 9.77, 6.21], [3.41, 10.31, 3.82], [1.55, 1.98, 12.35], [3.37, 0.18, 3.98], [2.95, 6.2, 0.03], [7.29, 4.36, 7.25], [11.68, 0.58, 11.15], [9.54, 9.23, 13.2], [13.26, 0.04, 8.7], [7.26, 6.84, 11.58], [12.39, 11.44, 11.5], [6.46, 2.25, 3.16], [0.87, 7.01, 9.58], [13.39, 5.66, 2.76], [10.17, 3.08, 2.16], [0.08, 4.35, 6.74], [11.52, 8.4, 8.9], [5.52, 6.28, 3.23], [2.79, 0.7, 8.14], [4.98, 1.04, 13.75], [13.39, 1.21, 3.47], [6.78, 10.32, 3.05], [9.83, 8.39, 2.71], [13.79, 11.22, 1.28], [4.8, 4.46, 10.02], [0.44, 11.17, 4.93]], "Se": [[6.06, 2.61, 8.66], [11.64, 7.56, 4.46], [0.58, 7.32, 0.1], [11.44, 4.79, 0.57], [6.29, 4.49, 12.15], [9.8, 6.21, 11.25], [0.8, 13.83, 12.34], [7.77, 0.08, 12.29], [7.94, 6.85, 14.28], [12.23, 1.61, 6.92], [12.25, 3.78, 4.25], [8.21, 2.83, 0.29], [10.35, 11.79, 13.01], [11.1, 11.85, 9.23], [0.82, 8.93, 7.09], [4.39, 5.54, 5.47], [11.95, 3.18, 11.22], [2.72, 1.83, 0.32], [4.93, 4.02, 1.95], [4.44, 8.04, 13.14], [0.72, 6.22, 4.86], [7.69, 9.75, 9.43], [11.3, 14.26, 4.22], [4.61, 11.06, 1.72], [3.2, 7.26, 2.41], [2.38, 9.93, 11.18], [0.54, 12.97, 2.94], [3.88, 1.86, 11.22], [11.38, 8.82, 0.71], [8.42, 13.06, 7.48], [14.17, 9.38, 3.05], [9.74, 4.07, 8.47], [12.48, 8.84, 11.3], [8.82, 5.19, 2.99], [12.44, 0.84, 1.03], [4.39, 12.91, 13.23], [1.52, 13.92, 6.19], [12.86, 6.17, 8.85], [4.48, 12.49, 5.21], [9.85, 10.8, 3.79], [5.34, 8.98, 4.9], [0.57, 3.82, 1.64], [1.77, 2.84, 5.47], [5.2, 12.47, 9.05], [0.67, 1.9, 9.19], [6.38, 6.35, 8.84], [5.49, 0.15, 2.01], [8.12, 7.57, 5.62], [1.53, 10.78, 14.18], [1.32, 5.22, 11.58], [12.53, 11.43, 6.13], [2.12, 5.33, 8.06], [8.85, 13.85, 1.45], [8.77, 2.23, 5.6], [4.98, 1.71, 5.28], [7.35, 10.41, 14.09]]}}, "density": {"method": "The volume that VASP's r²SCAN+rVV10 gave after the learned potential's quench.", "known_error": "It was about 4% under the measured density in 32 chalcogenide glasses and films.", "g_per_cm3": 5.12}, "thermal_conductivity": {"method": "Calculated by the harmonic theory of Allen and Feldman, in r²SCAN+rVV10 without spin, by our plane-wave PAW DFT code. That relaxed the cell's atoms again at its volume, to 0.003 eV/Å, and found its force constants by perturbation theory, at 300 eV and Γ. They were interpolated to 4×4×4 wavevectors, with the long-ranged forces of the Born charges. A mode's diffusivity sums its couplings to the others by the heat flux, and we gave that sum's delta function a Gaussian's standard deviation of 0.34 meV, which is four spacings of the lower half of the modes. The modes have Bose–Einstein statistics, and the structure is frozen at every temperature. Anharmonicity, the long free paths of sound waves, any electrons' heat and a film's interfaces are left out.", "known_error": "It usually reads low, and it failed its check on changes. For about 35 chalcogenide glasses and films at room temperature, it gave a median of about 0.75 of the measured value, and 0.6 to 1.15 for eight in ten. Most bulk selenides read about 0.7, as did Ge₂Sb₂Te₅, the best-measured film, while one laboratory's films and two Te-rich glasses mostly read high. It followed the changes among bulk Ge–Ga–Se glasses, but among like tellurides it did worse than assuming none. Other temperatures are unchecked, and many such glasses soften or crystallise below 600 K.", "cautions": ["Some of these results are doubtful; see the notes after them."], "at_300_k_w_per_m_k": 0.168, "along_x_y_and_z_at_300_k_w_per_m_k": [0.159, 0.162, 0.183], "by_temperature_w_per_m_k": {"100 K": 0.151, "150 K": 0.161, "200 K": 0.165, "250 K": 0.167, "300 K": 0.168, "400 K": 0.169, "500 K": 0.169, "600 K": 0.17}, "notes_on_the_results": {"cautions": ["In this cell, some interpolated modes away from Γ are imaginary, and are left out."]}}, "dielectric_response": {"method": "Perturbation theory in r²SCAN+rVV10 by our DFT code, on one shifted k-point, with the ions' part from the harmonic modes at Γ. One soft mode can dominate that part in a cell.", "known_error": "These weren't checked against measurements, and defect levels in a quenched cell's gap can inflate them. In 99 chalcogenide cells the electronic constant was a median 6% above that of a method in VASP, and the static one 9%. In this cell, the program warned that the k-points may be too few for this response.", "electronic_dielectric_constant": 10.9, "static_dielectric_constant": 30.0, "mean_born_charges_e": {"As": 1.26, "Sb": 3.06, "Se": -1.94}}, "run_times": ["r²SCAN+rVV10 relaxation, perturbation theory with a field and Allen–Feldman sums in our DFT code (102 atoms): 1,232 s on 16 vCPUs (AMD EPYC)."]}